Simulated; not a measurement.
{"material": "amorphous Mg₂Y₂O₅ on Ge", "family": "amorphous insulators on silicon, germanium and other cubic channels", "design": {"channel": "Ge", "host": "Y", "guest": "Mg", "share": 0.5, "nitrogen": 0}, "what": "one periodic stack of amorphous Mg₂Y₂O₅ and Ge(001), with two interfaces", "formula": "Mg30Y30Ge88O91", "method": "A stack is periodic, with two abrupt interfaces on Ge(001), and has no native oxide, interlayer, hydrogen or fixed charge. The insulator has just enough extra anions to take the electrons of the faces' cut bonds. The insulator was melted and quenched between the faces by the learned potential PET-MAD, with every mass set to 25 u, under restraints that keep the channel whole, its back bonds free of anions, the anions apart and the film unpolarised. Then r²SCAN relaxed it for up to about eight steps at one k-point, with the channel's inner planes held, and lined up the two sides by the potentials at their atoms. The insulator's edges are medians over 6 cells of the glass alone, which PET-MAD quenched and r²SCAN relaxed. They are from PBE0 with 1/ε∞ of exact exchange, in one snapshot of PET-MAD's zero-point and 300 K vibrations. The channel's edges are HSE06's at r²SCAN's lattice, with the valence edge raised as spin–orbit coupling raises r²SCAN's. The code is our DFT code, but for the channel's lattice and spin–orbit shift and the glass's ε∞, which are VASP's.", "check_against_measurements": {"summary": "This method failed its check, against internal photoemission from one group on 12 channels and photoemission from seven groups on silicon. Between channels, a change in the insulator's conduction edge over the channel's valence edge was 0.68 eV off (root mean square), where 0.5 was allowed and predicting no change gives 0.70. A change of insulator was 0.69 eV off for electrons, against 0.64, and 0.87 for holes, against 0.92. Without silica, both were about twice as far off as predicting no change. Against internal photoemission, the conduction edges of insulators other than silica lay 0.5 eV too low on silicon, on average, and 0.5 eV too high on germanium. Barriers for holes were 0.7 eV too high on average, and Al₂O₃'s and HfO₂'s on silicon 0.9 to 2.3 eV too high. Nine of the alloy channels weren't compared, SiGe among them. The channel's gap, which the barrier for electrons subtracts, is unchecked, as are the density, the permittivity and the bonds.", "properties": {}}, "caveats": ["The potential feels no long-range field, and it sets where the ions near the interface end up, and so the interface's dipole. Melting eight pairs again in r²SCAN moved their mean barriers by up to 0.7 eV, and the standard errors leave that out.", "A stack has a gap if r²SCAN gives it over 0.3 eV at its one k-point. The others are averaged in, and the mean is unsound if they are the majority.", "By our own rule, a cell is partly crystallised if its cations' strongest Bragg peak is over half a perfect crystal's. Glassy ones have 0.15 to 0.4 of it, and some lie between.", "The hybrid's gaps of these glasses can miss those of real films by about 2 eV either way. Silica's is 9.9 eV against a measured 8.9 (Afanas'ev and Stesmans, 2000)."], "this_stack": {"electron_barrier_ev": 2.448, "hole_barrier_ev": 2.604, "r2scan_gap_at_one_k_point_ev": 0.659}, "mean_of_all_stacks": {"electron_barrier_ev": 2.555, "hole_barrier_ev": 2.498, "percent_with_a_gap": 90.0}, "partly_crystallised": false, "strongest_bragg_peak_of_the_cations": 0.291, "mean_atom_of_the_channel_faces": {"bonds_to_insulator_anions": 2.125, "bonds_to_insulator_cations": 0.188, "bonds_along_the_face": 0.0, "share_with_under_four_bonds": 0.0}, "largest_force_left_ev_angstrom": 0.508, "quench_ps": 14.4, "structure_from_learned_potential": {"lattice_angstrom": [[11.361, 0.0, 0.0], [0.0, 11.361, 0.0], [0.0, 0.0, 32.288]], "sites_fractional": [["Ge", 0.0226, 0.0012, 0.4426], ["Ge", 0.2227, 0.2224, 0.4353], ["Ge", 0.0148, 0.525, 0.4393], ["Ge", 0.2437, 0.728, 0.4311], ["Ge", 0.516, 0.0441, 0.4452], ["Ge", 0.7345, 0.2403, 0.4364], ["Ge", 0.5233, 0.5126, 0.4418], ["Ge", 0.7235, 0.7454, 0.4664], ["Ge", 0.1178, 0.3753, 0.3961], ["Ge", 0.3771, 0.1276, 0.3947], ["Ge", 0.129, 0.875, 0.3928], ["Ge", 0.3845, 0.612, 0.3937], ["Ge", 0.6321, 0.3826, 0.3933], ["Ge", 0.8765, 0.1144, 0.3991], ["Ge", 0.6292, 0.878, 0.4061], ["Ge", 0.8622, 0.643, 0.4032], ["Ge", 0.9946, 0.2474, 0.3532], ["Ge", 0.2544, 0.0019, 0.351], ["Ge", 0.9944, 0.749, 0.3533], ["Ge", 0.2482, 0.494, 0.3518], ["Ge", 0.5006, 0.2557, 0.3519], ["Ge", 0.7471, 0.9943, 0.3548], ["Ge", 0.5057, 0.7561, 0.355], ["Ge", 0.7586, 0.5099, 0.3529], ["Ge", 0.125, 0.125, 0.3079], ["Ge", 0.375, 0.375, 0.3079], ["Ge", 0.125, 0.625, 0.3079], ["Ge", 0.375, 0.875, 0.3079], ["Ge", 0.625, 0.125, 0.3079], ["Ge", 0.875, 0.375, 0.3079], ["Ge", 0.625, 0.625, 0.3079], ["Ge", 0.875, 0.875, 0.3079], ["Ge", 0.0, 0.0, 0.2639], ["Ge", 0.25, 0.25, 0.2639], ["Ge", 0.0, 0.5, 0.2639], ["Ge", 0.25, 0.75, 0.2639], ["Ge", 0.5, 0.0, 0.2639], ["Ge", 0.75, 0.25, 0.2639], ["Ge", 0.5, 0.5, 0.2639], ["Ge", 0.75, 0.75, 0.2639], ["Ge", 0.125, 0.375, 0.2199], ["Ge", 0.375, 0.125, 0.2199], ["Ge", 0.125, 0.875, 0.2199], ["Ge", 0.375, 0.625, 0.2199], ["Ge", 0.625, 0.375, 0.2199], ["Ge", 0.875, 0.125, 0.2199], ["Ge", 0.625, 0.875, 0.2199], ["Ge", 0.875, 0.625, 0.2199], ["Ge", 0.0, 0.25, 0.1759], ["Ge", 0.25, 0.0, 0.1759], ["Ge", 0.0, 0.75, 0.1759], ["Ge", 0.25, 0.5, 0.1759], ["Ge", 0.5, 0.25, 0.1759], ["Ge", 0.75, 0.0, 0.1759], ["Ge", 0.5, 0.75, 0.1759], ["Ge", 0.75, 0.5, 0.1759], ["Ge", 0.125, 0.125, 0.1319], ["Ge", 0.375, 0.375, 0.1319], ["Ge", 0.125, 0.625, 0.1319], ["Ge", 0.375, 0.875, 0.1319], ["Ge", 0.625, 0.125, 0.1319], ["Ge", 0.875, 0.375, 0.1319], ["Ge", 0.625, 0.625, 0.1319], ["Ge", 0.875, 0.875, 0.1319], ["Ge", 0.9965, 0.0014, 0.0857], ["Ge", 0.2541, 0.2527, 0.0876], ["Ge", 0.0017, 0.5014, 0.0867], ["Ge", 0.2533, 0.7535, 0.0881], ["Ge", 0.5023, 0.9959, 0.0886], ["Ge", 0.753, 0.2502, 0.0863], ["Ge", 0.5031, 0.4987, 0.0868], ["Ge", 0.7546, 0.7498, 0.0868], ["Ge", 0.1442, 0.392, 0.0429], ["Ge", 0.3858, 0.1272, 0.0466], ["Ge", 0.1231, 0.8711, 0.0441], ["Ge", 0.3999, 0.648, 0.0446], ["Ge", 0.6335, 0.3786, 0.0426], ["Ge", 0.8767, 0.1315, 0.0382], ["Ge", 0.6305, 0.8791, 0.0431], ["Ge", 0.8713, 0.6181, 0.0421], ["Ge", 0.0347, 0.2488, 0.0002], ["Ge", 0.2423, 0.015, 0.0073], ["Ge", 0.0179, 0.7273, 0.9996], ["Ge", 0.259, 0.5534, 0.0013], ["Ge", 0.5222, 0.2349, 0.001], ["Ge", 0.7234, 0.0211, 0.9964], ["Ge", 0.548, 0.7358, 0.9921], ["Ge", 0.7442, 0.5014, 0.9906], ["O", 0.7942, 0.6742, 0.5133], ["O", 0.2787, 0.9909, 0.9554], ["O", 0.6716, 0.4221, 0.9488], ["O", 0.8425, 0.3786, 0.882], ["Y", 0.3245, 0.5736, 0.7653], ["Y", 0.2549, 0.3601, 0.9313], ["Y", 0.6357, 0.6643, 0.8159], ["O", 0.277, 0.7521, 0.74], ["O", 0.5522, 0.6722, 0.6445], ["Mg", 0.0626, 0.4481, 0.6794], ["O", 0.2677, 0.2787, 0.4824], ["O", 0.8773, 0.5124, 0.9595], ["O", 0.5738, 0.4038, 0.6406], ["Y", 0.4044, 0.6238, 0.8926], ["O", 0.1359, 0.4785, 0.8985], ["O", 0.6135, 0.1625, 0.4618], ["Mg", 0.4403, 0.1622, 0.908], ["O", 0.4429, 0.0204, 0.4922], ["Y", 0.9663, 0.9583, 0.665], ["O", 0.4891, 0.4411, 0.4887], ["Y", 0.6198, 0.3051, 0.5265], ["O", 0.8082, 0.5716, 0.8007], ["O", 0.7428, 0.7414, 0.8739], ["Y", 0.4491, 0.0413, 0.8129], ["O", 0.9851, 0.7796, 0.9497], ["Y", 0.0959, 0.6763, 0.9019], ["O", 0.0812, 0.828, 0.6416], ["Y", 0.6815, 0.9823, 0.7241], ["Y", 0.5729, 0.4433, 0.7075], ["Mg", 0.1206, 0.3842, 0.7576], ["Y", 0.4838, 0.393, 0.8282], ["O", 0.7026, 0.1863, 0.57], ["Mg", 0.1254, 0.1888, 0.6854], ["O", 0.7435, 0.546, 0.6861], ["O", 0.7856, 0.2961, 0.6388], ["Mg", 0.7916, 0.0015, 0.8105], ["Mg", 0.6652, 0.2075, 0.7799], ["O", 0.4421, 0.2815, 0.9567], ["O", 0.0126, 0.8133, 0.8602], ["O", 0.5197, 0.5409, 0.7836], ["O", 0.5678, 0.2632, 0.8804], ["O", 0.4056, 0.2981, 0.7049], ["O", 0.6567, 0.8488, 0.5038], ["O", 0.8802, 0.4073, 0.5668], ["O", 0.4928, 0.2287, 0.7965], ["Mg", 0.4942, 0.8029, 0.6046], ["O", 0.8101, 0.8665, 0.693], ["O", 0.409, 0.9243, 0.5688], ["O", 0.2792, 0.6141, 0.8334], ["Y", 0.7823, 0.8542, 0.5615], ["O", 0.7619, 0.006, 0.8719], ["Y", 0.9709, 0.2005, 0.7883], ["O", 0.2111, 0.3799, 0.5552], ["Y", 0.7566, 0.4692, 0.6163], ["O", 0.0842, 0.5767, 0.6419], ["O", 0.6302, 0.4703, 0.5642], ["O", 0.2954, 0.3915, 0.7933], ["Y", 0.9058, 0.912, 0.9075], ["O", 0.3347, 0.4761, 0.6183], ["Mg", 0.9768, 0.4239, 0.9181], ["Y", 0.7295, 0.7288, 0.6545], ["O", 0.775, 0.3163, 0.4816], ["Y", 0.1786, 0.9933, 0.7558], ["Mg", 0.037, 0.0195, 0.5443], ["Mg", 0.106, 0.9586, 0.8482], ["O", 0.2744, 0.1981, 0.8999], ["O", 0.9071, 0.9915, 0.5871], ["Mg", 0.178, 0.5164, 0.5923], ["O", 0.7039, 0.3443, 0.7441], ["Mg", 0.3417, 0.2525, 0.7597], ["Y", 0.456, 0.8307, 0.5146], ["O", 0.4941, 0.7851, 0.9423], ["O", 0.9381, 0.5892, 0.8745], ["Y", 0.4179, 0.0882, 0.6913], ["Mg", 0.848, 0.5215, 0.738], ["Mg", 0.9181, 0.3309, 0.5133], ["O", 0.6207, 0.13, 0.9751], ["Y", 0.2442, 0.9442, 0.6126], ["O", 0.6264, 0.0279, 0.788], ["O", 0.3445, 0.5292, 0.9557], ["O", 0.0703, 0.6315, 0.5559], ["Mg", 0.8838, 0.7199, 0.8335], ["Mg", 0.6192, 0.6037, 0.5288], ["Y", 0.1194, 0.7078, 0.6982], ["Mg", 0.0183, 0.7015, 0.6084], ["O", 0.8435, 0.6825, 0.6006], ["O", 0.2618, 0.9403, 0.819], ["Mg", 0.3963, 0.0896, 0.5499], ["Y", 0.2989, 0.2796, 0.6066], ["O", 0.2703, 0.77, 0.8956], ["Y", 0.8232, 0.2477, 0.7012], ["Mg", 0.3093, 0.4388, 0.6797], ["Y", 0.1149, 0.7686, 0.513], ["Mg", 0.4913, 0.5403, 0.6072], ["O", 0.6637, 0.6402, 0.9735], ["O", 0.7999, 0.8303, 0.7913], ["O", 0.4907, 0.7741, 0.8473], ["O", 0.1737, 0.3292, 0.6568], ["O", 0.5962, 0.6387, 0.4676], ["Mg", 0.1586, 0.2337, 0.5279], ["Y", 0.7496, 0.2114, 0.8834], ["Mg", 0.9172, 0.5615, 0.5388], ["O", 0.1237, 0.1149, 0.4591], ["Y", 0.622, 0.8825, 0.8941], ["O", 0.1365, 0.8871, 0.5599], ["Y", 0.8862, 0.1932, 0.5936], ["O", 0.0532, 0.2903, 0.9473], ["Y", 0.5973, 0.2171, 0.626], ["O", 0.0316, 0.0331, 0.8018], ["O", 0.797, 0.197, 0.8208], ["Mg", 0.1571, 0.1086, 0.929], ["O", 0.9588, 0.6525, 0.7269], ["O", 0.1409, 0.2075, 0.7471], ["O", 0.0475, 0.3806, 0.8125], ["O", 0.6337, 0.1364, 0.6871], ["O", 0.5134, 0.9155, 0.7053], ["O", 0.6618, 0.8601, 0.6077], ["O", 0.044, 0.8873, 0.7235], ["O", 0.4179, 0.5573, 0.7061], ["O", 0.7485, 0.9367, 0.9517], ["Y", 0.4261, 0.7499, 0.6925], ["Mg", 0.3648, 0.8936, 0.9195], ["Y", 0.7598, 0.56, 0.9039], ["O", 0.2902, 0.7805, 0.4807], ["O", 0.4221, 0.1314, 0.6253], ["O", 0.3432, 0.8045, 0.6392], ["O", 0.0396, 0.0339, 0.898], ["O", 0.994, 0.1903, 0.5351], ["O", 0.9596, 0.3774, 0.7236], ["Mg", 0.9015, 0.806, 0.7434], ["O", 0.4463, 0.2622, 0.5527], ["O", 0.4692, 0.0039, 0.886], ["Mg", 0.9089, 0.4618, 0.833], ["O", 0.9785, 0.4739, 0.4884], ["O", 0.8332, 0.1039, 0.7463], ["Mg", 0.5304, 0.3936, 0.919], ["O", 0.4937, 0.6838, 0.5577], ["O", 0.2211, 0.0446, 0.6779], ["Mg", 0.3118, 0.7857, 0.8343], ["O", 0.2255, 0.1218, 0.5684], ["O", 0.9947, 0.9254, 0.4902], ["O", 0.3541, 0.0781, 0.756], ["O", 0.5829, 0.537, 0.8716], ["Mg", 0.1998, 0.4489, 0.8417], ["O", 0.3764, 0.4286, 0.8832], ["O", 0.1844, 0.5066, 0.721], ["O", 0.1381, 0.6354, 0.9786], ["O", 0.1361, 0.1272, 0.9918], ["O", 0.9686, 0.1493, 0.6604], ["Mg", 0.3526, 0.3793, 0.519], ["O", 0.1235, 0.6394, 0.4535]]}, "structure_after_r2scan": {"lattice_angstrom": [[11.361, 0.0, 0.0], [0.0, 11.361, 0.0], [0.0, 0.0, 32.288]], "sites_fractional": [["Ge", 0.0185, 0.0028, 0.4408], ["Ge", 0.2209, 0.2203, 0.4328], ["Ge", 0.0072, 0.5115, 0.437], ["Ge", 0.2302, 0.7223, 0.432], ["Ge", 0.5094, 0.0325, 0.445], ["Ge", 0.7269, 0.2307, 0.4353], ["Ge", 0.5198, 0.5008, 0.4396], ["Ge", 0.7267, 0.7314, 0.4666], ["Ge", 0.1179, 0.3715, 0.3943], ["Ge", 0.3741, 0.1203, 0.3944], ["Ge", 0.1245, 0.8721, 0.3926], ["Ge", 0.3808, 0.6141, 0.3953], ["Ge", 0.6289, 0.3735, 0.3919], ["Ge", 0.8724, 0.1121, 0.3979], ["Ge", 0.6302, 0.8713, 0.4087], ["Ge", 0.8594, 0.6343, 0.4023], ["Ge", 0.9927, 0.2451, 0.3521], ["Ge", 0.251, 0.9977, 0.3504], ["Ge", 0.9911, 0.7448, 0.3528], ["Ge", 0.2486, 0.4945, 0.3514], ["Ge", 0.4958, 0.2499, 0.351], ["Ge", 0.743, 0.9902, 0.3543], ["Ge", 0.5052, 0.7547, 0.3553], ["Ge", 0.7551, 0.5062, 0.3519], ["Ge", 0.125, 0.125, 0.3079], ["Ge", 0.375, 0.375, 0.3079], ["Ge", 0.125, 0.625, 0.3079], ["Ge", 0.375, 0.875, 0.3079], ["Ge", 0.625, 0.125, 0.3079], ["Ge", 0.875, 0.375, 0.3079], ["Ge", 0.625, 0.625, 0.3079], ["Ge", 0.875, 0.875, 0.3079], ["Ge", 0.0, 0.0, 0.2639], ["Ge", 0.25, 0.25, 0.2639], ["Ge", 0.0, 0.5, 0.2639], ["Ge", 0.25, 0.75, 0.2639], ["Ge", 0.5, 0.0, 0.2639], ["Ge", 0.75, 0.25, 0.2639], ["Ge", 0.5, 0.5, 0.2639], ["Ge", 0.75, 0.75, 0.2639], ["Ge", 0.125, 0.375, 0.2199], ["Ge", 0.375, 0.125, 0.2199], ["Ge", 0.125, 0.875, 0.2199], ["Ge", 0.375, 0.625, 0.2199], ["Ge", 0.625, 0.375, 0.2199], ["Ge", 0.875, 0.125, 0.2199], ["Ge", 0.625, 0.875, 0.2199], ["Ge", 0.875, 0.625, 0.2199], ["Ge", 0.0, 0.25, 0.1759], ["Ge", 0.25, 0.0, 0.1759], ["Ge", 0.0, 0.75, 0.1759], ["Ge", 0.25, 0.5, 0.1759], ["Ge", 0.5, 0.25, 0.1759], ["Ge", 0.75, 0.0, 0.1759], ["Ge", 0.5, 0.75, 0.1759], ["Ge", 0.75, 0.5, 0.1759], ["Ge", 0.125, 0.125, 0.1319], ["Ge", 0.375, 0.375, 0.1319], ["Ge", 0.125, 0.625, 0.1319], ["Ge", 0.375, 0.875, 0.1319], ["Ge", 0.625, 0.125, 0.1319], ["Ge", 0.875, 0.375, 0.1319], ["Ge", 0.625, 0.625, 0.1319], ["Ge", 0.875, 0.875, 0.1319], ["Ge", 0.995, 0.0006, 0.086], ["Ge", 0.2518, 0.2526, 0.0879], ["Ge", 0.9994, 0.5022, 0.0869], ["Ge", 0.2512, 0.7535, 0.0882], ["Ge", 0.5, 0.9962, 0.0891], ["Ge", 0.75, 0.2497, 0.0863], ["Ge", 0.5008, 0.4988, 0.0872], ["Ge", 0.7534, 0.7491, 0.0868], ["Ge", 0.1362, 0.3863, 0.0426], ["Ge", 0.3776, 0.1216, 0.0467], ["Ge", 0.1167, 0.8664, 0.0438], ["Ge", 0.3899, 0.6408, 0.044], ["Ge", 0.6232, 0.373, 0.0422], ["Ge", 0.8685, 0.1249, 0.0382], ["Ge", 0.622, 0.8741, 0.0435], ["Ge", 0.8624, 0.6115, 0.0416], ["Ge", 0.0253, 0.2407, 0.0018], ["Ge", 0.2343, 0.0101, 0.0072], ["Ge", 0.0088, 0.7208, 0.0002], ["Ge", 0.2479, 0.5451, 0.001], ["Ge", 0.5098, 0.2286, 0.0007], ["Ge", 0.7117, 0.0154, 0.9965], ["Ge", 0.5336, 0.7337, 0.9925], ["Ge", 0.7256, 0.4986, 0.9909], ["O", 0.8467, 0.6971, 0.5055], ["O", 0.267, 0.9813, 0.9552], ["O", 0.6423, 0.4252, 0.9499], ["O", 0.8181, 0.3618, 0.8827], ["Y", 0.3024, 0.555, 0.764], ["Y", 0.2329, 0.3471, 0.9319], ["Y", 0.6118, 0.646, 0.8152], ["O", 0.2573, 0.7328, 0.7388], ["O", 0.532, 0.6535, 0.6431], ["Mg", 0.0402, 0.4312, 0.6787], ["O", 0.2642, 0.2723, 0.4805], ["O", 0.8556, 0.5026, 0.9586], ["O", 0.5557, 0.389, 0.6398], ["Y", 0.3808, 0.6069, 0.8907], ["O", 0.1147, 0.4648, 0.8985], ["O", 0.6047, 0.1538, 0.4604], ["Mg", 0.4176, 0.1489, 0.9067], ["O", 0.4389, 0.0078, 0.4925], ["Y", 0.9463, 0.9422, 0.6633], ["O", 0.4744, 0.4416, 0.4886], ["Y", 0.6074, 0.2861, 0.5249], ["O", 0.784, 0.5539, 0.8004], ["O", 0.7193, 0.7254, 0.873], ["Y", 0.4267, 0.0198, 0.8107], ["O", 0.9698, 0.7692, 0.9503], ["Y", 0.0735, 0.6617, 0.9014], ["O", 0.0617, 0.8102, 0.6413], ["Y", 0.6604, 0.9671, 0.7218], ["Y", 0.5532, 0.4278, 0.7062], ["Mg", 0.1, 0.3649, 0.7576], ["Y", 0.4606, 0.3745, 0.8273], ["O", 0.6864, 0.1708, 0.5684], ["Mg", 0.1023, 0.1712, 0.6842], ["O", 0.7247, 0.5307, 0.6848], ["O", 0.7673, 0.2836, 0.6368], ["Mg", 0.7711, 0.9834, 0.8089], ["Mg", 0.6408, 0.1882, 0.7787], ["O", 0.4241, 0.2671, 0.9565], ["O", 0.9899, 0.7971, 0.8598], ["O", 0.4965, 0.5233, 0.7827], ["O", 0.5465, 0.2503, 0.8801], ["O", 0.3825, 0.2766, 0.7027], ["O", 0.6412, 0.8126, 0.5054], ["O", 0.8614, 0.3972, 0.5643], ["O", 0.4681, 0.2082, 0.7965], ["Mg", 0.4731, 0.7823, 0.6032], ["O", 0.7899, 0.8506, 0.6915], ["O", 0.3882, 0.9071, 0.5685], ["O", 0.2565, 0.597, 0.8323], ["Y", 0.7688, 0.8388, 0.5611], ["O", 0.7418, 0.9891, 0.8705], ["Y", 0.9445, 0.1857, 0.7867], ["O", 0.1939, 0.3602, 0.5538], ["Y", 0.7383, 0.4565, 0.6141], ["O", 0.0651, 0.5599, 0.6412], ["O", 0.6102, 0.4535, 0.5628], ["O", 0.2723, 0.3722, 0.7922], ["Y", 0.8845, 0.897, 0.9074], ["O", 0.314, 0.4532, 0.6177], ["Mg", 0.9539, 0.4103, 0.918], ["Y", 0.7095, 0.7133, 0.6529], ["O", 0.764, 0.3047, 0.481], ["Y", 0.1529, 0.9799, 0.7558], ["Mg", 0.0261, 0.0086, 0.5444], ["Mg", 0.0809, 0.9434, 0.8476], ["O", 0.252, 0.187, 0.8996], ["O", 0.891, 0.9797, 0.5874], ["Mg", 0.159, 0.4985, 0.5909], ["O", 0.6776, 0.3242, 0.7428], ["Mg", 0.3215, 0.2327, 0.7581], ["Y", 0.4327, 0.8181, 0.5143], ["O", 0.4773, 0.7771, 0.9425], ["O", 0.9158, 0.5728, 0.8739], ["Y", 0.3954, 0.0685, 0.6883], ["Mg", 0.8287, 0.5076, 0.7372], ["Mg", 0.9074, 0.3186, 0.5124], ["O", 0.6124, 0.127, 0.976], ["Y", 0.2203, 0.9208, 0.6104], ["O", 0.6042, 0.0085, 0.7863], ["O", 0.328, 0.515, 0.955], ["O", 0.0583, 0.6116, 0.555], ["Mg", 0.8612, 0.704, 0.8325], ["Mg", 0.5589, 0.5673, 0.5243], ["Y", 0.0986, 0.6917, 0.6975], ["Mg", 0.0036, 0.6856, 0.6063], ["O", 0.8255, 0.6682, 0.5986], ["O", 0.2363, 0.9245, 0.8182], ["Mg", 0.3833, 0.0743, 0.5511], ["Y", 0.2728, 0.2583, 0.6057], ["O", 0.2493, 0.7546, 0.8947], ["Y", 0.7994, 0.2327, 0.6996], ["Mg", 0.2868, 0.4182, 0.6788], ["Y", 0.0717, 0.7526, 0.5099], ["Mg", 0.469, 0.5198, 0.6087], ["O", 0.6523, 0.6418, 0.9759], ["O", 0.7796, 0.8131, 0.7901], ["O", 0.4678, 0.7601, 0.8456], ["O", 0.1485, 0.3112, 0.6554], ["O", 0.6167, 0.6075, 0.4668], ["Mg", 0.1462, 0.216, 0.5229], ["Y", 0.7266, 0.1936, 0.8822], ["Mg", 0.9067, 0.5481, 0.5364], ["O", 0.1147, 0.1203, 0.457], ["Y", 0.6004, 0.8685, 0.8921], ["O", 0.1049, 0.8619, 0.5594], ["Y", 0.8698, 0.1787, 0.5928], ["O", 0.0313, 0.2815, 0.9488], ["Y", 0.5773, 0.2042, 0.6238], ["O", 0.003, 0.0178, 0.8017], ["O", 0.7721, 0.1831, 0.8198], ["Mg", 0.14, 0.0922, 0.9287], ["O", 0.9391, 0.6378, 0.7268], ["O", 0.1169, 0.1875, 0.7462], ["O", 0.024, 0.363, 0.8123], ["O", 0.613, 0.1192, 0.6841], ["O", 0.4941, 0.8952, 0.7035], ["O", 0.6416, 0.8402, 0.6055], ["O", 0.0242, 0.8727, 0.7224], ["O", 0.3958, 0.5379, 0.7047], ["O", 0.7312, 0.9326, 0.9512], ["Y", 0.4052, 0.7309, 0.6914], ["Mg", 0.3445, 0.8789, 0.9184], ["Y", 0.7368, 0.5456, 0.903], ["O", 0.2629, 0.7758, 0.4823], ["O", 0.404, 0.1158, 0.6222], ["O", 0.3226, 0.7862, 0.6383], ["O", 0.0205, 0.017, 0.8987], ["O", 0.9806, 0.1787, 0.5349], ["O", 0.9365, 0.3604, 0.7233], ["Mg", 0.8813, 0.7917, 0.7422], ["O", 0.4337, 0.2474, 0.5517], ["O", 0.4476, 0.9905, 0.8845], ["Mg", 0.8848, 0.4444, 0.8329], ["O", 0.9695, 0.4587, 0.486], ["O", 0.8081, 0.0893, 0.7452], ["Mg", 0.5087, 0.3812, 0.9184], ["O", 0.458, 0.6645, 0.5558], ["O", 0.1997, 0.0308, 0.673], ["Mg", 0.2873, 0.7693, 0.833], ["O", 0.2061, 0.0996, 0.5644], ["O", 0.9865, 0.9323, 0.4879], ["O", 0.332, 0.0577, 0.7535], ["O", 0.5593, 0.5221, 0.8705], ["Mg", 0.1777, 0.4309, 0.8415], ["O", 0.3524, 0.4126, 0.8821], ["O", 0.1622, 0.4867, 0.7203], ["O", 0.1272, 0.6281, 0.979], ["O", 0.1304, 0.1238, 0.9912], ["O", 0.9451, 0.1333, 0.6601], ["Mg", 0.3401, 0.3675, 0.5201], ["O", 0.1114, 0.6285, 0.4514]]}, "definitions": "The barrier for holes is the channel's valence edge less the insulator's, and that for electrons is the insulator's conduction edge less the channel's. By our own rule, the glass's valence edge passes over one filled level for every 20 anions, which in oxides usually puts it 0.2 to 0.7 eV under the highest, and with nitrogen can put it further. Its conduction edge passes over up to as many empty levels that are spread over fewer than ten atoms.", "run_times": ["r²SCAN and HSE06 on the channel's crystal in our DFT code (8 atoms): 44 s on 16 vCPUs (Intel Xeon).", "melt, quench and vibrations of the glass with PET-MAD, 6 runs (108 atoms): 1,428 to 1,977 s each on 4 vCPUs (AMD EPYC).", "r²SCAN relaxation of the glass in our DFT code, 6 runs (108 atoms): 84 to 479 s each on 16 vCPUs (AMD EPYC, Intel Xeon).", "levels of the glass in our DFT code, once with HSE06 and twice with dielectric-dependent PBE0, 6 runs (108 atoms): 195 to 563 s each on 16 vCPUs (AMD EPYC, Intel Xeon).", "melt and quench of the insulator on the channel with PET-MAD, 10 runs (239 atoms): 524 to 2,145 s each on 16 vCPUs (AMD EPYC, Intel Xeon).", "r²SCAN relaxation of the stack in our DFT code, 10 runs (239 atoms): 228 to 944 s each on 16 vCPUs (AMD EPYC, Intel Xeon)."]}